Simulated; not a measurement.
{"layers_of": "TiCp", "formula": "TiC5H5", "series": "Only the coverage changes.", "abbreviations": {"Cp": "cyclopentadienyl, C5H5"}, "face": "Al₃Ti(110)", "about": "Part of a network of reactions for the thermal atomic layer deposition of Al3Ti on itself. The slab was cut from the crystal at rev-vdW-DF2's lattice (a = 3.833, c = 8.610 Å), and is 8.1 Å thick, with its lowest 57% of atoms held and Al outermost. In rev-vdW-DF2 it had the lowest surface energy of 23 endings of 9 low-index faces that aren't polar, each in its smallest cell, at chemical potentials midway between those of the film's equilibria with its two neighbouring solids. In rev-vdW-DF2's tests of this slab with Cl, CO and an adatom, a finer k-mesh than the energies' moved an energy of adsorption by up to 0.03 eV (1.9%), a wider cell (where the site was the same) by 0.007 eV (0.5%), and more held layers by 0.07 eV (4.5%), where the percentages are of those energies' mean size.", "method": "Plane-wave PAW DFT in our DFT code. rev-vdW-DF2 made the structures and vibrations, from starts that learned potentials proposed, and r²SCAN+rVV10, optB88-vdW and RPBE are single points on those structures. optB88-vdW is close kin to rev-vdW-DF2, so their agreement shows little. RPBE has no dispersion, so it binds large fragments too weakly, to the slab and to each other. A star marks what is adsorbed. Energies are electronic, with no zero-point energy unless they say so. PET-MAD ran with D3 dispersion. The slab is Al66Ti18, with its lowest 48 atoms held, in a cell of 1.40 nm² by 27.5 Å, with a dipole correction. Its k-mesh is 2×2 shifted for structures and 3×3 shifted for energies, which are extrapolated from a Gaussian smearing of 0.2 eV. Each energy had a search for lower electronic states. rev-vdW-DF2's also tested for a magnet, and the other methods have spin only where it found one. Each layer is the lowest that was found with every copy whole and touching the slab, and with no atom of the slab over about 1.8 Å from its site. It has to repeat with the cell, so an order that doesn't fit is missed. Copies may not come within bonding distance, of about 1.25 single bonds, except by metal, Si or B atoms, or as bare P. Nothing here tests a layer against breaking up, or against a compound of the film. The cell holds only a few copies, and some counts can't pack evenly in it. So where the binding jumps, and by how much, depends on the cell as well as on the ligand. ", "known_errors": ["Against 9 binding energies of H, O and small molecules on Ru, Rh and Ir, derived from measurements, the mean absolute error was 0.33 eV (29% of the mean size) in rev-vdW-DF2, 0.49 (43%) in r²SCAN+rVV10, 0.33 (29%) in optB88-vdW and 0.29 (25%) in RPBE. In rev-vdW-DF2, all of them were too strong. RPBE's error is mostly that of NH₃ and two alkanes, which it binds too weakly or not at all. In rev-vdW-DF2, 7 differences between them of over 0.2 eV (0.61 on average) were 25% off, and 100% had the right sign. So rev-vdW-DF2 missed our pass mark (0.2 eV and 25%, with differences under 50% off and 85% right in sign). Trends between faces are barely tested. No measured case had a halogen, a precursor or a large ligand, or was on Mo or a compound.", "Against the 7 densest layers seen in vacuum on Ru and Rh, the mean absolute error was 0.10 of a layer (17% of the mean size) in rev-vdW-DF2, 0.14 (23%) in r²SCAN+rVV10, 0.10 (17%) in optB88-vdW and 0.08 (14%) in RPBE. Ours end where one more molecule binds by under 30 kT, partly at assumed temperatures, and Cl's and Br's were 56% and 31% too dense in rev-vdW-DF2, though slow sticking may limit the measured ones. Against 2 measured falls of binding with coverage on Ru, the mean absolute error was 0.18 eV (41% of the mean size) in rev-vdW-DF2, 0.15 (34%) in r²SCAN+rVV10, 0.18 (40%) in optB88-vdW and 0.07 (16%) in RPBE. So rev-vdW-DF2 met our pass mark (20% in the layers, and 0.2 eV and 50% in the falls). No measured case was of a large ligand, or on Mo or a compound.", "For 42 random fragments and faces, a search twice as long from another seed differed by 0.010 eV a copy on average over 216 counts (4% of their mean change with coverage), and 0.24 at worst, where no atom of the slab had moved by over 0.8 Å. Where one had, it was 0.037 eV a copy on average over 69 counts (11% of their mean change with coverage), and 0.23 at worst.", "In 54 random cases with no spin in the narrower cells, VASP's r²SCAN+rVV10 gave the changes in a copy's mean energy with coverage within 0.011 eV of this program's on average (2.4% of their mean size), and 0.05 eV at worst."], "search": "At each count the learned potential PET-MAD began 80 to 112 relaxations, of ordered and random arrangements and of changes to the lowest. Another learned potential also ranked the lowest, with short anneals. DFT relaxed up to 5 of each count, and a lower one may exist.", "reaction": "Ti(solid) + 5 CH4(g) → Ti(Cp)* + 7.5 H2(g)", "how_to_read": "A further copy's energy is the mean for those added since the row before. Structures have z from the clean slab's highest atom, and leave out H. Distances between copies leave out H.", "clean_face_in_rev-vdW-DF2": {"sides_Å": [[10.84, 0.0], [-2.71, 12.91]], "repeats_of_its_smallest_cell": 6, "work_function_eV": 4.3, "highest_atoms_Å": "Ti 2.71 0.00 -1.28; Ti 8.13 0.00 -1.28; Ti 5.42 4.30 -1.28; Ti 0.00 4.30 -1.28; Ti 2.71 8.61 -1.28; Ti 8.13 8.61 -1.28; Al 5.42 0.00 -1.10; Al 0.00 0.00 -1.10; Al 8.13 4.30 -1.10; Al 2.71 4.30 -1.10; Al 5.42 8.61 -1.10; Al 0.00 8.61 -1.10; Al 4.06 2.15 0.00; Al 9.49 2.15 0.00; Al 6.78 6.46 0.00; Al 1.36 6.46 0.00; Al 4.07 10.76 0.00; Al -1.36 10.76 0.00; Al 6.78 2.15 0.00; Al 1.35 2.15 0.00; Al -1.36 6.46 0.00; Al 4.07 6.46 0.00; Al 6.78 10.76 0.00; Al 1.36 10.76 0.00"}, "layers": [{"copies": 1, "per_nm²": 0.7, "each_further_copy_eV": {"rev-vdW-DF2": 3.97, "r²SCAN+rVV10": 4.3, "optB88-vdW": 3.93, "RPBE": 4.99, "range": "1.06 eV, 25% of their mean size (0.37 eV without RPBE)", "signs": "agree"}, "in_rev-vdW-DF2": {"copies_by_their_bonds": {"Ti to 5 Al": 1}, "bonds_to_the_slab_Å": {"Ti–Al": "2.65 to 2.81"}, "mean_bader_charge_e": 0.56, "work_function_eV": 4.09, "moment_of_the_cell_μB": 0.6, "largest_move_of_a_slab_atom_Å": 0.26, "structure_Å": "Ti 0.01 8.61 1.29; C 0.66 7.54 3.27; C -0.76 7.70 3.30; C -1.04 9.09 3.33; C 0.19 9.80 3.33; C 1.24 8.84 3.30"}}, {"copies": 2, "per_nm²": 1.4, "each_further_copy_eV": {"rev-vdW-DF2": 3.91, "r²SCAN+rVV10": 4.48, "optB88-vdW": 3.87, "RPBE": 5.38, "range": "1.51 eV, 34% of their mean size (0.61 eV without RPBE)", "signs": "agree"}, "mean_of_all_copies_eV": {"rev-vdW-DF2": 3.94, "r²SCAN+rVV10": 4.39, "optB88-vdW": 3.9, "RPBE": 5.18}, "in_rev-vdW-DF2": {"copies_by_their_bonds": {"Ti to 4 Al and 1 Ti": 1, "Ti to 5 Al": 1}, "bonds_to_the_slab_Å": {"Ti–Al": "2.73 to 2.89", "Ti–Ti": "2.75"}, "to_the_nearest_other_copy_Å": "2.90", "contacts_of_bonding_length_between_copies": {"Ti–Ti": 1}, "mean_bader_charge_e": 0.41, "work_function_eV": 3.95, "moment_of_the_cell_μB": 1.75, "largest_move_of_a_slab_atom_Å": 0.22, "structure_Å": "Ti 7.97 8.62 1.42; C 6.41 9.79 2.82; C 5.85 8.52 2.53; C 6.68 7.52 3.11; C 7.77 8.19 3.75; C 7.60 9.59 3.57; Ti 0.03 8.59 1.41; C 0.04 8.99 3.74; C 1.18 9.65 3.21; C 2.06 8.67 2.70; C 1.46 7.39 2.90; C 0.21 7.59 3.55"}}, {"copies": 3, "per_nm²": 2.1, "each_further_copy_eV": {"rev-vdW-DF2": 4.07, "r²SCAN+rVV10": 4.47, "optB88-vdW": 4.01, "RPBE": 5.33, "range": "1.32 eV, 30% of their mean size (0.46 eV without RPBE)", "signs": "agree"}, "mean_of_all_copies_eV": {"rev-vdW-DF2": 3.98, "r²SCAN+rVV10": 4.42, "optB88-vdW": 3.94, "RPBE": 5.23}, "in_rev-vdW-DF2": {"copies_by_their_bonds": {"Ti to 5 Al": 2, "Ti to 4 Al and 1 Ti": 1}, "bonds_to_the_slab_Å": {"Ti–Al": "2.66 to 2.95", "Ti–Ti": "2.75"}, "to_the_nearest_other_copy_Å": "2.90 to 3.51", "contacts_of_bonding_length_between_copies": {"Ti–Ti": 1}, "mean_bader_charge_e": 0.42, "work_function_eV": 3.91, "moment_of_the_cell_μB": 2.56, "largest_move_of_a_slab_atom_Å": 0.25, "structure_Å": "Ti 5.44 8.72 1.43; C 5.47 8.54 3.79; C 5.28 9.91 3.48; C 4.01 10.03 2.83; C 3.44 8.73 2.74; C 4.34 7.82 3.33; Ti -2.51 8.63 1.42; C -2.26 9.16 3.72; C -1.16 9.75 3.05; C -0.37 8.70 2.51; C -0.99 7.46 2.85; C -2.16 7.75 3.60; Ti 2.61 4.20 1.30; C 1.19 4.09 3.22; C 2.21 5.03 3.49; C 3.45 4.33 3.49; C 3.19 2.96 3.22; C 1.78 2.81 3.04"}}, {"copies": 4, "per_nm²": 2.9, "each_further_copy_eV": {"rev-vdW-DF2": 3.95, "r²SCAN+rVV10": 4.55, "optB88-vdW": 3.89, "RPBE": 5.67, "range": "1.78 eV, 39% of their mean size (0.66 eV without RPBE)", "signs": "agree"}, "mean_of_all_copies_eV": {"rev-vdW-DF2": 3.98, "r²SCAN+rVV10": 4.45, "optB88-vdW": 3.92, "RPBE": 5.34}, "in_rev-vdW-DF2": {"copies_by_their_bonds": {"Ti to 4 Al and 1 Ti": 2, "Ti to 5 Al": 2}, "bonds_to_the_slab_Å": {"Ti–Al": "2.73 to 2.94", "Ti–Ti": "2.76 to 2.78"}, "to_the_nearest_other_copy_Å": "2.92 to 2.94", "contacts_of_bonding_length_between_copies": {"Ti–Ti": 2}, "mean_bader_charge_e": 0.38, "work_function_eV": 3.87, "moment_of_the_cell_μB": 3.1, "largest_move_of_a_slab_atom_Å": 0.26, "structure_Å": "Ti 7.92 8.74 1.44; C 6.59 10.03 2.97; C 5.82 8.92 2.56; C 6.45 7.74 3.03; C 7.62 8.12 3.73; C 7.71 9.54 3.69; Ti 10.65 4.23 1.47; C 8.97 4.91 3.02; C 8.56 3.64 2.56; C 9.51 2.68 2.97; C 10.52 3.35 3.70; C 10.19 4.73 3.73; Ti 2.75 4.22 1.41; C 2.70 4.45 3.77; C 3.78 5.25 3.31; C 4.75 4.38 2.74; C 4.27 3.05 2.85; C 3.00 3.09 3.49; Ti 0.00 8.74 1.45; C 0.23 10.00 3.46; C 1.47 10.10 2.77; C 2.04 8.80 2.70; C 1.17 7.90 3.35; C 0.05 8.63 3.82"}}, {"copies": 5, "per_nm²": 3.6, "each_further_copy_eV": {"rev-vdW-DF2": 5.01, "r²SCAN+rVV10": 5.34, "optB88-vdW": 4.94, "RPBE": 6.94, "range": "2.00 eV, 36% of their mean size (0.40 eV without RPBE)", "signs": "agree"}, "mean_of_all_copies_eV": {"rev-vdW-DF2": 4.18, "r²SCAN+rVV10": 4.63, "optB88-vdW": 4.13, "RPBE": 5.66}, "in_rev-vdW-DF2": {"copies_by_their_bonds": {"Ti to 5 Al": 3, "Ti to 4 Al and 1 Ti": 2}, "bonds_to_the_slab_Å": {"Ti–Al": "2.71 to 3.03", "Ti–Ti": "2.77 to 2.78"}, "to_the_nearest_other_copy_Å": "2.86 to 3.05", "contacts_of_bonding_length_between_copies": {"Ti–Ti": 2}, "mean_bader_charge_e": 0.38, "work_function_eV": 3.86, "moment_of_the_cell_μB": 3.98, "largest_move_of_a_slab_atom_Å": 0.22, "structure_Å": "Ti 2.48 12.91 1.44; C 2.96 13.43 3.80; C 1.78 14.12 3.42; C 0.80 13.14 3.11; C 1.38 11.86 3.28; C 2.72 12.05 3.71; Ti 5.35 8.53 1.41; C 3.60 9.26 2.78; C 3.42 7.86 2.72; C 4.52 7.24 3.36; C 5.39 8.27 3.81; C 4.83 9.52 3.46; Ti 0.30 4.25 1.46; C 0.54 4.14 3.91; C 1.41 5.15 3.45; C 2.37 4.54 2.60; C 2.08 3.15 2.55; C 0.94 2.90 3.36; Ti 8.29 4.36 1.42; C 7.10 5.31 3.25; C 6.35 4.22 2.75; C 7.13 3.05 2.93; C 8.36 3.41 3.55; C 8.34 4.82 3.73; Ti -2.58 8.57 1.45; C -0.50 9.12 2.51; C -0.99 7.95 3.14; C -2.20 8.29 3.79; C -2.47 9.67 3.57; C -1.42 10.19 2.78"}}, {"copies": 6, "per_nm²": 4.3, "each_further_copy_eV": {"rev-vdW-DF2": 5.12, "r²SCAN+rVV10": 5.75, "optB88-vdW": 5.08, "RPBE": 7.46, "range": "2.38 eV, 41% of their mean size (0.67 eV without RPBE)", "signs": "agree"}, "mean_of_all_copies_eV": {"rev-vdW-DF2": 4.34, "r²SCAN+rVV10": 4.81, "optB88-vdW": 4.29, "RPBE": 5.96}, "in_rev-vdW-DF2": {"copies_by_their_bonds": {"Ti to 5 Al": 3, "Ti to 4 Al and 1 Ti": 2, "Ti to 1 Al": 1}, "bonds_to_the_slab_Å": {"Ti–Al": "2.71 to 2.98", "Ti–Ti": "2.76 to 2.85"}, "to_the_nearest_other_copy_Å": "2.39 to 3.08", "contacts_of_bonding_length_between_copies": {"C–Ti": 2, "Ti–Ti": 4}, "work_function_eV": 3.51, "moment_of_the_cell_μB": 0.67, "largest_move_of_a_slab_atom_Å": 0.24, "structure_Å": "Ti 2.57 12.93 1.38; C 2.74 13.74 3.68; C 1.52 14.16 3.11; C 0.74 13.01 2.86; C 1.49 11.87 3.27; C 2.72 12.34 3.79; Ti 5.47 8.60 1.38; C 4.21 9.78 2.92; C 3.48 8.59 2.68; C 4.26 7.51 3.16; C 5.45 8.04 3.72; C 5.42 9.45 3.58; Ti 0.29 4.30 1.52; C 0.54 5.16 3.75; C 1.62 5.66 3.00; C 2.41 4.54 2.57; C 1.82 3.37 3.07; C 0.62 3.74 3.76; Ti -1.09 2.27 2.92; C -1.72 -0.05 2.92; C -0.32 0.10 2.68; C 0.27 0.61 3.87; C -0.76 0.79 4.84; C -1.97 0.35 4.25; Ti 8.27 4.25 1.55; C 6.49 5.07 2.86; C 6.46 3.66 2.85; C 7.64 3.21 3.53; C 8.38 4.36 3.95; C 7.68 5.50 3.49; Ti -2.54 8.70 1.43; C -0.41 9.04 2.42; C -1.08 8.10 3.23; C -2.20 8.74 3.83; C -2.22 10.08 3.39; C -1.12 10.27 2.51"}}], "denser_layers": "With 7 copies PET-MAD's relaxations left no such layer: a copy rose out of contact with the slab (29 starts); a copy broke up (3 starts). DFT didn't try that count. So the last row is where the search ended, and a real layer may saturate before or after it.", "whether_the_methods_agree_on_further_copies": {"margin_eV": 0.05, "on_each_member's_sign": {"agree": 6, "disagree": 0}, "on_each_pair's_order": {"agree": 10, "disagree": 3, "too_close_to_tell": 2}}, "doubts": ["Some of these results are doubtful; see the notes after them."], "notes_on_the_results": {"doubts": ["The layer of 2 has a moment in r²SCAN+rVV10 that differs from rev-vdW-DF2's by over 2 μB, so that energy may include the slab's own magnetism.", "The layer of 2 had the program's warning on its electronic state: unconfirmed state.", "The layer of 4 has a moment in r²SCAN+rVV10 that differs from rev-vdW-DF2's by over 2 μB, so that energy may include the slab's own magnetism.", "The layer of 6 had the program's warning on its electronic state: changed order."]}, "run_times": ["a search for a fragment's layers with the learned potential PET-MAD (172 atoms): 4,256 s on 16 vCPUs (AMD EPYC).", "anneals by molecular dynamics, and relaxations with a learned potential, and not DFT, 6 runs (95 to 150 atoms): 34 to 69 s each on one shared H100.", "relaxations with a learned potential, and not DFT, 6 runs (95 to 150 atoms): 2 s each on one shared H100.", "rev-vdW-DF2 relaxation of a slab in our DFT code, 27 runs (84 to 150 atoms): 22 to 1,805 s each on 16 vCPUs (AMD EPYC, Intel Xeon).", "rev-vdW-DF2 single point on a slab in our DFT code, with a search for lower electronic states, 3 runs (84 to 95 atoms): 15 to 220 s each on 16 vCPUs (AMD EPYC).", "r²SCAN+rVV10 single point on a slab in our DFT code, with a search for lower electronic states, 2 runs (84 to 95 atoms): 85 to 2,542 s each on 16 vCPUs (AMD EPYC, Intel Xeon).", "optB88-vdW single point on a slab in our DFT code, with a search for lower electronic states, 2 runs (84 to 95 atoms): 29 to 441 s each on 16 vCPUs (AMD EPYC, Intel Xeon).", "RPBE single point on a slab in our DFT code, with a search for lower electronic states, 2 runs (84 to 95 atoms): 21 to 125 s each on 16 vCPUs (AMD EPYC).", "rev-vdW-DF2 single point on a slab in our DFT code, with a search for lower electronic states, 5 runs (106 to 150 atoms): 304 to 1,656 s each on 32 vCPUs (AMD EPYC, Intel Xeon).", "r²SCAN+rVV10 single point on a slab in our DFT code, with a search for lower electronic states, 5 runs (106 to 150 atoms): 709 to 2,248 s each on 32 vCPUs (AMD EPYC, Intel Xeon).", "optB88-vdW single point on a slab in our DFT code, with a search for lower electronic states, 5 runs (106 to 150 atoms): 150 to 490 s each on 32 vCPUs (AMD EPYC, Intel Xeon).", "RPBE single point on a slab in our DFT code, with a search for lower electronic states, 5 runs (106 to 150 atoms): 177 to 459 s each on 32 vCPUs (AMD EPYC, Intel Xeon)."]}